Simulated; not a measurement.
{"formula": "Pd3SbAs", "space_group": "C2/m", "property": "Bader charges", "method": {"name": "r²SCAN, with Bader's analysis of the density", "program": "our DFT code", "known_error": "In our tests on over 100 crystals, our DFT code's and VASP's mean charges of an element differed by 0.01 e in the median, and by about 0.3 e at most, in perchlorates, where our DFT code's match a calculation with all the electrons."}, "notes": ["A Bader charge is not an oxidation state: in a salt it's usually smaller, and in an alloy it also counts how the atoms share the space.", "Our own script averages the atoms' charges, and gives any maximum of the density on a bond between two like atoms of a non-metal or metalloid to those atoms.", "Electrons between the atoms, as in an electride, count as an atom's unless the density has a maximum there.", "The values leave out spin–orbit coupling."], "caution": "The crystal's structure or ground state is in some doubt; see the notes after the results.", "values": {"mean_charges_e": {"Pd": -0.19, "Sb": 0.51, "As": 0.07}, "mean_basin_volumes_Å3": {"Pd": 17.4, "Sb": 20.8, "As": 17.3}}, "structure": {"cell": {"a": 12.6, "b": 4.729, "c": 7.306, "beta": 123.86}, "sites": [["Pd", "4i", 0.1241, 0, 0.0289], ["Pd", "4i", 0.2162, 0, 0.7535], ["Pd", "4i", 0.3377, 0, 0.5162], ["Sb", "4i", 0.387, 0, 0.1943], ["As", "4i", 0.0954, 0, 0.3338]], "relaxed_in": "r²SCAN", "starting_structure": "a calculated one from the Alexandria database"}, "ground_state": {"method": "r²SCAN", "program": "our DFT code", "energy_above_hull_meV_per_atom": 62, "magnetic_order": "none"}, "notes_on_the_results": {"notes": ["The remaining notes are on the crystal's structure and ground state.", "The crystal's relaxation began in space group P-1 with 10 atoms in the primitive cell, and ended within 0.03 Å of the higher symmetry of space group C2/m.", "Started from a learned potential's guess instead, DFT relaxes the crystal into another form, with space group P-1 and 17.92 Å³ per atom, which is 17 meV per atom lower, and which the energy above the hull doesn't count."]}, "run_times": {"this_property": ["Our DFT code, r²SCAN single point with Bader charges (10 atoms, 576 k-points): 42 s on 16 vCPUs (Intel Xeon)."]}}